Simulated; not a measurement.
{"formula": "Ag2TiO3", "space_group": "C2/c", "property": "Seebeck coefficient against doping and temperature", "of": {"carriers": "holes"}, "method": {"name": "Boltzmann equation at a constant relaxation time, on HSE06's bands with spin–orbit coupling, as our own script fitted them to its levels and r²SCAN's", "program": "The DFT code and BoltzTraP2 26.3.1", "known_error": "In our only tests with gaps over 1 eV in r²SCAN, on three oxides and TiCoSb, whose gaps reach 2.2 eV, it fell short of all 14 measured coefficients, typically by a third. Our checks add no k-points between the lines that a note describes, so a value can occasionally be off by several times what they show, above all where many bands cross near an edge, as in a supercell."}, "notes": ["Each mass is that of one parabolic band with as many holes and the same conductivity or Seebeck coefficient.", "The values without an axis are for grains of all orientations side by side. In so low a symmetry the axes are the conductivity's principal ones, which are found anew at each doping and temperature.", "While one sign of carrier conducts, the coefficient depends on how the relaxation time changes with energy, and not on its length. The second set of values has scattering in proportion to the density of states, which in doped crystals missed measurements by more, nearly always falling short, and sometimes had the wrong sign.", "Doping only moves the Fermi level in the static crystal's bands, which is crude at 10²¹ per cm³. Phonon drag and polarons are left out, and whether the crystal can be so doped or so heated isn't calculated.", "The remaining notes are on the crystal's structure and ground state.", "r²SCAN puts Cu's and Ag's filled d levels too high, so such a compound's gap is typically 0.8 to 1.5 eV too narrow, and can close."], "caution": "Some of these results are doubtful; see the notes after them.", "values": {"net_doping_per_cm3": [1e+18, 1e+19, 1e+20, 1e+21], "seebeck_coefficient_microvolt_per_K": {"300 K": [667, 468, 272, 105], "600 K": [761, 563, 366, 179], "900 K": [806, 608, 410, 215]}, "seebeck_coefficient_with_scattering_by_density_of_states_microvolt_per_K": {"300 K": [618, 420, 223, 44], "600 K": [706, 508, 310, 125], "900 K": [762, 563, 366, 175]}, "seebeck_coefficient_by_axis_microvolt_per_K": {"best conducting": {"300 K": [671, 473, 276, 98], "600 K": [753, 555, 358, 170], "900 K": [795, 597, 399, 204]}, "second": {"300 K": [662, 464, 271, 140], "600 K": [787, 589, 392, 202], "900 K": [820, 622, 423, 224]}, "third": {"300 K": [645, 447, 252, 106], "600 K": [770, 572, 376, 200], "900 K": [845, 646, 449, 261]}}, "conductivity_over_relaxation_time_1e18_per_ohm_m_s": {"300 K": [0.0091, 0.091, 0.87, 6.2], "600 K": [0.0056, 0.056, 0.55, 4.7], "900 K": [0.0041, 0.041, 0.4, 3.7]}, "conductivity_over_relaxation_time_by_axis_1e18_per_ohm_m_s": {"best conducting": {"300 K": [0.02, 0.2, 1.9, 14], "600 K": [0.012, 0.12, 1.2, 10], "900 K": [0.0085, 0.085, 0.84, 7.5]}, "second": {"300 K": [0.0042, 0.042, 0.39, 2.7], "600 K": [0.0029, 0.029, 0.29, 2.6], "900 K": [0.0024, 0.024, 0.23, 2.2]}, "third": {"300 K": [0.0031, 0.03, 0.29, 1.7], "600 K": [0.0018, 0.018, 0.17, 1.5], "900 K": [0.0014, 0.014, 0.14, 1.3]}}, "fermi_level_below_the_valence_band_top_eV": {"300 K": [-0.14, -0.08, -0.02, 0.06], "600 K": [-0.35, -0.23, -0.11, 0.02], "900 K": [-0.58, -0.4, -0.22, -0.03]}, "conductivity_mass_in_electron_masses": {"300 K": [3.1, 3.1, 3.2, 4.5], "600 K": [5.0, 5.1, 5.1, 6.0], "900 K": [6.9, 6.9, 7.0, 7.7]}, "seebeck_mass_in_electron_masses": {"300 K": [3.8, 3.8, 3.8, 3.8], "600 K": [4.0, 4.0, 4.0, 4.0], "900 K": [3.7, 3.7, 3.7, 3.6]}, "highest_power_factor_over_relaxation_time_1e10_W_per_m_K2_s": {"300 K": 8.2, "600 K": 15, "900 K": 17}, "doping_at_that_power_factor_per_cm3": {"300 K": 3e+20, "600 K": 1e+21, "900 K": 1e+21}, "seebeck_coefficient_at_that_power_factor_microvolt_per_K": {"300 K": 176, "600 K": 179, "900 K": 215}, "gap_of_these_bands_eV": 2.61}, "structure": {"cell": {"a": 17.148, "b": 7.708, "c": 5.001, "beta": 104.95}, "sites": [["Ag", "8f", 0.0945, 0.0939, 0.0846], ["Ag", "8f", 0.2498, 0.3721, 0.2346], ["Ti", "8f", 0.0767, 0.3785, 0.6191], ["O", "4e", 0, 0.4265, 0.25], ["O", "4e", 0, 0.7653, 0.25], ["O", "8f", 0.134, 0.1945, 0.5372], ["O", "8f", 0.1352, 0.4314, 0.9892]], "relaxed_in": "r²SCAN", "starting_structure": "a measured one from the Crystallography Open Database"}, "ground_state": {"method": "r²SCAN", "program": "dft", "energy_above_hull_meV_per_atom": 9, "magnetic_order": "none"}, "notes_on_the_results": {"notes": ["The bands are r²SCAN's, corrected by a fit to HSE06's own levels at 48 k-points. Near the edges the fit misses a point that is left out of it by about 10 meV, on average.", "The bands have a gap of 2.61 eV, against a gap of 1.64 eV in r²SCAN with spin–orbit coupling.", "Within 0.3 eV of their top, the valence bands have maxima at a point near k = (0.98, 0.28, 0) (2 valleys), at the zone-boundary point k = (0.5, 0.5, 0) (one valley, 0.10 eV lower), at the zone-boundary point k = (0, 0, 0.5) (one valley, 0.17 eV lower) and at the zone-boundary point k = (1, 0, 0) (one valley, 0.29 eV lower). Here k is in the reciprocal axes of the conventional cell. Valleys with a barrier of under 15 meV between them count as one. Where two bands cross, the interpolation can make the crossing look like a valley.", "The sums count the calculated bands' states within 1.2 eV of the band edges, with BoltzTraP2's limit on the Fermi function's argument (fd._FD_XMAX) set to 60. For the second set, our script finds the mean squared velocity at each energy in bins of 0.005 meV, on up to eight randomly shifted k-meshes.", "BoltzTraP2 interpolated the bands from 407 k-points that symmetry leaves distinct, and misses further points near the edges by about 1 meV. The crystal's lattice planes lie up to 8.3 Å apart, so each k-point near a band edge was put on a line of 12 across the zone, at right angles to those planes. As a check, the sums were repeated with lines of half as many, and with a Fourier series that is smoother from one line to the next, each time with other random shifts. That changes the given tables of Seebeck coefficients and conductivities by 3% or less, with a coefficient's size taken as at least 86 μV/K and at most 500.", "The highest power factor is sought among the dopings of 10¹⁷ to 10²¹ per cm³ that give the coefficient the carriers' own sign, and leave the Fermi level within 0.5 eV of the gap. At 600 and 900 K it is still rising at one of those limits."]}, "run_times": {"this_property": ["r²SCAN+SOC single point with band energies, 6 runs (24 atoms, 32 k-points): from 21 s (bands at 6 k-points) to 55 s (bands at 48 k-points) on 16 vCPUs (AMD EPYC), summing to 4.0 min.", "Gaussian-process model of a hybrid's correction to the bands, 4 runs: 1 to 2 s each on 4 vCPUs (AMD EPYC), summing to 6 s.", "HSE06+SOC single point with band energies, 7 runs (24 atoms, 12 k-points, bands at 6 k-points, light settings): 75 s to 1.7 min each on 32 vCPUs, summing to 9.6 min.", "r²SCAN+SOC single point with band energies, 5 runs (24 atoms, 32 k-points, bands at 56 k-points): 62 s to 2.0 min each on 16 vCPUs (Intel Xeon), summing to 7.5 min.", "BoltzTraP2, band interpolation and Boltzmann transport, 3 runs (24 atoms, 15 bands): from 13 s (407 irreducible k-points) to 15 s (204 irreducible k-points) on 4 vCPUs (AMD EPYC), summing to 42 s.", "BoltzTraP2, band interpolation and search for valleys (24 atoms, 15 bands, 133 irreducible k-points): 2 s on 4 vCPUs (AMD EPYC).", "Together these used 8.2 vCPU-hours."]}}